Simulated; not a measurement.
{"material": "amorphous SiO₂/largely crystalline HfO₂ with an oxide layer of 50% Ga and 50% Zr", "family": "dipole layers between amorphous silica and largely crystalline hafnia", "design": {"dopant": "Zr", "codopant": "Ga", "share": 50}, "added_cations_1e14_per_cm2": {"Ga": 3.63, "Zr": 3.63}, "method": "Learned potentials made this structure. NEP89 quenched the two films, and PET-MAD relaxed them, and then, with every mass set to 25 u, melted the middle of the stack at 5000 K, held it at 3200 K for 4.5 ps, cooled it to 1400 K in 9 ps and then to 100 K, and relaxed it. r²SCAN at 500 eV (PAW, Γ point, dipole correction) then relaxed it for up to 12 steps, towards 0.12 eV/Å. Atoms tagged 0 stayed where the potentials put them, and those tagged 2 moved as one body. The undoped stacks' and crystalline oxides' values were calculated beforehand in the DFT code, with the same PAW files. A threshold shift is the vacuum step of a blank, which is the same stack with a layer of HfO₂, less this stack's.", "check_against_measurements": "This method missed its check: for six elements, differences between mean shifts were 0.32 V off, where 0.25 was allowed and predicting no change gives 0.44. That supports a large change's direction, and not its size. The other quantities are unchecked. No measured shift was compared for Ga. No measured shift was compared for Zr.", "limits": "There is no silicon channel, gate metal or fixed charge, and the layer was put at the interface by hand. The potentials have no explicit long-range electrostatics. PET-MAD's energies favour large dipoles more than r²SCAN's do, so it probably exaggerates differences between layers. The slab's free faces can set its gap. The melt's height is fixed by an assumed volume for each oxide, which the added thickness mostly repeats.", "note": "This is one small glass. Its step scatters from glass to glass by 0.6 to 1.2 V, depending on the layer, so only the mean of many is a prediction. A state's shares are as the DFT code divides it among the atoms, and another division would give other shares.", "zero_of_the_shifts": "The blank only adds HfO₂ to HfO₂, which should shift nothing, yet its vacuum step lies 0.26 ± 0.05 V from that of the stack with no layer, for an unknown cause. So the zero of these shifts is unsure by about that much, and those from the blank were mostly more negative than the measured ones.", "threshold_shift_of_all_cells_V": {"mean": 0.006, "standard_error": 0.062, "cells": 125, "mean_from_the_stack_with_no_layer": 0.278}, "r2SCAN": {"vacuum_step_hafnia_less_silica_eV": -2.058, "slab_gap_eV": 4.17, "highest_filled_state_shares": {"Si": 0.0, "O": 0.94, "Hf": 0.04, "Zr": 0.02, "Ga": 0.0}, "lowest_empty_state_shares": {"Si": 0.01, "O": 0.43, "Hf": 0.43, "Zr": 0.06, "Ga": 0.06}, "threshold_shift_V": 0.364, "largest_force_left_eV_per_angstrom": 0.264, "dopants": {"Ga": {"effective_coordination_number": 4.08, "oxygen_bond_angstrom": 1.87, "share_of_its_oxygens_on_Si": 0.44, "share_of_its_oxygens_on_Hf": 0.5}, "Zr": {"effective_coordination_number": 5.45, "oxygen_bond_angstrom": 2.102, "share_of_its_oxygens_on_Si": 0.2, "share_of_its_oxygens_on_Hf": 0.7}}, "Si_O_Si_bridges": 42, "oxygens_on_one_Si": 12, "O_O_bonds": 0}, "structure_from_the_learned_potentials": {"cell_angstrom": [10.5, 10.5, 29.0], "elements": "Si O O O O O Si O O O O O Si Si O Si O O O Si O O O Si O Si Si Si O O Si Si O Si Si Si O O O Si Si O Si O O Si O O O O O Si O Si O O O O Si O Si O Si O O O O O O O O O O O O O O O Hf Hf O O O O O Hf Hf Hf Hf O O O O O O O Hf O Hf Hf O Hf O Hf Hf O O O O O Hf O O O O O O Hf O O O Hf O O Hf Hf O Hf O O Hf O Hf Hf O Hf O O O O O O Hf Hf Zr O O O Zr Ga O O O Zr O O O Ga Ga O Zr O Ga O O O", "tags": "1101111100111111100001001000011101100010000010000010101010100010111001111112221212212121112122112122222122211121121221121211111222122122111222111111111111111111111111", "positions_angstrom": [[10.14, 3.047, 11.386], [4.067, 6.044, 15.762], [5.498, 1.942, 7.829], [5.19, 6.61, 11.14], [8.85, 2.629, 12.207], [3.577, 8.155, 9.872], [2.603, 6.912, 9.452], [3.478, 2.023, 12.577], [8.62, 5.064, 6.73], [3.021, 6.167, 8.036], [3.108, 8.687, 14.15], [7.611, 5.477, 12.023], [5.043, 8.161, 10.608], [7.595, 5.844, 13.618], [3.895, 5.4, 13.108], [9.212, 8.143, 12.569], [7.762, 1.264, 14.178], [2.45, 4.68, 5.827], [6.457, 4.384, 8.059], [3.416, 8.642, 6.291], [3.221, 0.674, 7.469], [8.194, 5.809, 9.324], [1.993, 8.897, 7.087], [6.089, 3.212, 7.007], [0.202, 8.616, 12.946], [8.752, 9.887, 7.352], [2.376, 6.126, 6.521], [6.188, 8.374, 7.842], [5.011, 3.895, 6.004], [3.862, 1.664, 9.96], [4.114, 5.44, 11.49], [4.48, 2.346, 11.32], [9.232, 0.253, 6.052], [8.747, 5.741, 10.839], [4.727, 5.271, 14.491], [0.744, 7.982, 7.613], [3.233, 3.182, 7.822], [9.786, 8.64, 7.524], [1.121, 7.526, 9.148], [7.53, 5.58, 7.846], [8.826, 3.444, 6.631], [0.48, 1.343, 7.67], [0.002, 1.269, 6.11], [3.533, 9.895, 5.26], [2.741, 5.836, 10.679], [3.462, 3.5, 6.223], [7.404, 2.807, 6.16], [4.726, 8.61, 7.224], [8.807, 0.345, 8.671], [3.287, 2.171, 5.316], [8.191, 9.383, 12.409], [3.953, 1.818, 8.371], [1.01, 2.836, 12.234], [2.821, 0.724, 5.863], [4.591, 3.951, 11.066], [9.991, 2.781, 5.703], [5.887, 1.667, 11.674], [9.069, 2.975, 8.173], [0.976, 3.419, 15.63], [6.768, 6.92, 7.424], [9.789, 1.638, 8.73], [0.836, 6.633, 6.683], [2.052, 2.255, 13.312], [7.237, 9.408, 7.178], [5.314, 9.248, 11.753], [10.35, 1.992, 10.169], [9.924, 4.602, 10.912], [3.229, 7.18, 5.61], [1.272, 0.677, 5.349], [9.314, 7.208, 11.243], [8.586, 7.154, 13.805], [6.143, 8.477, 9.445], [1.098, 2.088, 16.653], [7.342, 8.551, 15.986], [8.799, 8.83, 20.12], [10.012, 5.358, 23.69], [1.955, 5.364, 23.73], [7.524, 3.616, 21.922], [10.315, 3.373, 19.647], [0.807, 0.109, 23.31], [6.014, 8.962, 19.362], [10.05, 3.608, 21.733], [1.957, 8.858, 23.73], [3.721, 7.256, 17.949], [4.757, 5.37, 23.671], [9.898, 10.423, 19.47], [3.388, 8.863, 22.195], [7.693, 5.332, 18.546], [2.578, 5.415, 17.852], [3.608, 8.708, 20.099], [4.759, 1.87, 23.673], [10.388, 8.958, 17.907], [10.049, 7.11, 21.734], [4.798, 7.115, 21.713], [8.849, 1.804, 20.085], [4.671, 9.275, 16.616], [8.64, 5.366, 22.218], [6.029, 1.706, 19.555], [8.64, 1.866, 22.217], [0.808, 7.111, 23.312], [7.526, 7.118, 21.922], [6.048, 0.118, 23.305], [4.757, 8.867, 23.669], [2.519, 2.011, 18.222], [0.809, 3.61, 23.312], [2.269, 0.11, 21.912], [4.797, 3.613, 21.717], [0.735, 1.514, 19.238], [9.195, 5.394, 20.05], [3.72, 5.365, 19.878], [6.05, 3.617, 23.305], [10.102, 2.941, 14.962], [6.33, 5.415, 20.033], [7.197, 5.368, 23.734], [5.707, 10.336, 14.442], [2.272, 3.613, 21.915], [10.013, 8.866, 23.689], [5.455, 7.536, 16.281], [2.153, 3.368, 14.494], [1.959, 1.859, 23.729], [6.506, 1.636, 16.66], [6.05, 7.118, 23.302], [6.389, 3.805, 18.011], [1.919, 9.833, 16.403], [5.064, 7.186, 19.581], [7.494, 0.114, 15.766], [3.587, 2.136, 20.041], [3.389, 1.863, 22.198], [7.2, 1.869, 23.74], [7.522, 0.119, 21.923], [5.0, 3.733, 19.627], [7.197, 8.869, 23.735], [3.388, 5.365, 22.197], [4.853, 10.478, 19.671], [2.269, 7.113, 21.91], [8.64, 8.869, 22.216], [0.951, 9.067, 19.962], [8.947, 3.626, 18.182], [1.327, 6.766, 18.664], [4.796, 0.116, 21.716], [10.017, 1.86, 23.686], [10.048, 0.106, 21.731], [10.115, 7.356, 19.568], [7.591, 2.061, 18.375], [6.58, 0.06, 12.621], [9.566, 10.105, 15.523], [8.979, 6.777, 17.864], [1.312, 4.754, 16.448], [9.432, 8.105, 16.323], [5.061, 2.837, 16.41], [3.878, 3.662, 17.804], [6.101, 6.292, 14.31], [5.184, 3.792, 14.889], [2.171, 8.798, 18.33], [3.162, 0.113, 18.572], [8.487, 0.377, 17.819], [6.254, 6.654, 17.829], [0.665, 0.522, 15.649], [8.579, 2.913, 13.961], [3.725, 1.546, 16.408], [3.712, 10.295, 15.214], [0.523, 7.383, 15.491], [1.427, 8.18, 14.165], [7.999, 4.564, 14.474], [1.553, 3.926, 18.926], [1.756, 0.836, 14.12]]}, "structure_after_r2SCAN": {"cell_angstrom": [10.5, 10.5, 29.0], "elements": "Si O O O O O Si O O O O O Si Si O Si O O O Si O O O Si O Si Si Si O O Si Si O Si Si Si O O O Si Si O Si O O Si O O O O O Si O Si O O O O Si O Si O Si O O O O O O O O O O O O O O O Hf Hf O O O O O Hf Hf Hf Hf O O O O O O O Hf O Hf Hf O Hf O Hf Hf O O O O O Hf O O O O O O Hf O O O Hf O O Hf Hf O Hf O O Hf O Hf Hf O Hf O O O O O O Hf Hf Zr O O O Zr Ga O O O Zr O O O Ga Ga O Zr O Ga O O O", "tags": "1101111100111111100001001000011101100010000010000010101010100010111001111112221212212121112122112122222122211121121221121211111222122122111222111111111111111111111111", "positions_angstrom": [[10.064, 3.013, 11.341], [3.848, 5.898, 15.634], [5.498, 1.942, 7.829], [5.143, 6.467, 11.024], [8.715, 2.543, 12.043], [3.52, 8.1, 9.894], [2.551, 6.871, 9.439], [3.415, 1.944, 12.536], [8.62, 5.064, 6.73], [3.021, 6.167, 8.036], [3.342, 8.36, 14.648], [7.57, 5.499, 11.984], [5.002, 8.038, 10.572], [7.453, 5.743, 13.587], [3.729, 5.358, 12.99], [9.271, 8.019, 12.749], [7.54, 1.136, 14.066], [2.45, 4.68, 5.827], [6.457, 4.384, 8.059], [3.416, 8.642, 6.291], [3.221, 0.674, 7.469], [8.21, 5.86, 9.328], [1.993, 8.897, 7.087], [6.089, 3.212, 7.007], [0.202, 8.389, 13.414], [8.752, 9.887, 7.352], [2.376, 6.126, 6.521], [6.188, 8.374, 7.842], [5.011, 3.895, 6.004], [3.821, 1.589, 9.943], [4.03, 5.338, 11.397], [4.441, 2.251, 11.298], [9.232, 0.253, 6.052], [8.754, 5.75, 10.846], [4.552, 5.195, 14.369], [0.744, 7.982, 7.613], [3.233, 3.182, 7.822], [9.786, 8.64, 7.524], [1.08, 7.506, 9.148], [7.53, 5.58, 7.846], [8.826, 3.444, 6.631], [0.48, 1.343, 7.67], [0.002, 1.269, 6.11], [3.533, 9.895, 5.26], [2.662, 5.733, 10.6], [3.462, 3.5, 6.223], [7.404, 2.807, 6.16], [4.726, 8.61, 7.224], [8.807, 0.345, 8.671], [3.287, 2.171, 5.316], [8.211, 9.225, 12.558], [3.953, 1.818, 8.371], [0.947, 2.842, 12.166], [2.821, 0.724, 5.863], [4.564, 3.851, 11.046], [9.991, 2.781, 5.703], [5.83, 1.526, 11.639], [9.069, 2.975, 8.173], [0.695, 3.243, 15.406], [6.768, 6.92, 7.424], [9.789, 1.638, 8.73], [0.836, 6.633, 6.683], [1.959, 2.169, 13.198], [7.237, 9.408, 7.178], [5.264, 9.057, 11.779], [10.366, 1.957, 10.158], [9.878, 4.574, 10.908], [3.229, 7.18, 5.61], [1.272, 0.677, 5.349], [9.414, 7.144, 11.386], [8.541, 6.978, 13.932], [6.11, 8.448, 9.448], [0.736, 1.896, 16.418], [7.004, 8.466, 15.797], [8.256, 8.84, 19.886], [9.448, 5.36, 23.45], [1.391, 5.366, 23.489], [6.959, 3.618, 21.681], [9.748, 3.392, 19.417], [0.243, 0.111, 23.07], [5.492, 8.934, 19.352], [9.486, 3.61, 21.493], [1.392, 8.86, 23.49], [3.168, 7.311, 17.647], [4.193, 5.372, 23.431], [9.402, 10.413, 19.275], [2.824, 8.865, 21.955], [7.138, 5.362, 18.27], [2.017, 5.44, 17.623], [3.038, 8.687, 19.839], [4.194, 1.871, 23.433], [9.92, 8.933, 17.725], [9.485, 7.112, 21.493], [4.234, 7.117, 21.473], [8.294, 1.815, 19.863], [4.596, 9.522, 16.73], [8.076, 5.368, 21.977], [5.456, 1.683, 19.262], [8.076, 1.868, 21.977], [0.244, 7.113, 23.072], [6.961, 7.12, 21.682], [5.484, 0.12, 23.065], [4.193, 8.869, 23.429], [1.983, 2.038, 18.084], [0.245, 3.612, 23.072], [1.705, 0.112, 21.672], [4.233, 3.615, 21.477], [0.181, 1.551, 19.048], [8.598, 5.404, 19.813], [3.176, 5.384, 19.642], [5.486, 3.619, 23.064], [9.928, 2.7, 14.602], [5.786, 5.388, 19.773], [6.633, 5.37, 23.494], [5.453, 10.257, 14.304], [1.708, 3.615, 21.675], [9.448, 8.868, 23.449], [4.978, 7.667, 15.996], [2.014, 3.215, 14.443], [1.395, 1.861, 23.489], [6.145, 1.627, 16.398], [5.486, 7.12, 23.062], [5.836, 3.793, 17.743], [1.587, 9.677, 16.01], [4.516, 7.182, 19.331], [7.18, 0.015, 15.697], [3.056, 2.109, 19.834], [2.825, 1.864, 21.958], [6.636, 1.871, 23.499], [6.958, 0.121, 21.683], [4.451, 3.749, 19.402], [6.633, 8.871, 23.495], [2.824, 5.367, 21.957], [4.284, 10.436, 19.377], [1.705, 7.115, 21.67], [8.076, 8.87, 21.976], [0.395, 9.041, 19.809], [8.389, 3.632, 17.942], [0.825, 6.706, 18.653], [4.232, 0.118, 21.476], [9.453, 1.862, 23.446], [9.484, 0.108, 21.49], [9.568, 7.351, 19.369], [7.075, 2.043, 18.159], [6.527, -0.093, 12.559], [9.242, 9.976, 15.374], [8.516, 6.741, 17.598], [0.848, 4.59, 16.233], [9.144, 7.951, 16.072], [4.703, 2.916, 16.314], [3.322, 3.708, 17.624], [5.942, 6.192, 14.18], [4.957, 3.685, 14.704], [1.593, 8.716, 18.14], [2.495, 0.077, 18.343], [8.035, 0.368, 17.636], [5.727, 6.724, 17.604], [0.334, 0.41, 15.287], [8.31, 2.776, 13.775], [3.421, 1.55, 16.387], [3.609, 10.395, 15.231], [0.543, 7.228, 15.946], [1.517, 8.116, 14.702], [7.791, 4.41, 14.389], [0.997, 3.931, 18.726], [1.627, 0.711, 13.913]]}, "run_times": ["melt and quench of 2 cells with the learned potential PET-MAD, 64 runs (166 atoms): 2,154 to 4,766 s each on 4 vCPUs (AMD EPYC, Intel Xeon).", "r²SCAN relaxation, 128 runs (166 atoms): 99 to 749 s each on 16 vCPUs (AMD EPYC, Intel Xeon).", "HSE06 single point, 4 runs (166 atoms): 464 to 892 s each on 16 vCPUs (AMD EPYC, Intel Xeon)."]}